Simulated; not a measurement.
{"formula": "SrLa2O4", "space_group": "Fd-3m", "property": "point defect", "of": {"defect": "Pr on La's site"}, "method": {"name": "HSE06 supercell at one k-point, with the atoms held where r²SCAN left them after a search in PBEsol, and corrected for its size, with the 4f electrons of Pr held in the core, as many as Pr³⁺ has", "program": "VASP 6.6.1, with our DFT code for the band gap and the permittivities, and pydefect 0.10.1 for the correction", "known_error": "This sort of defect wasn't checked systematically, but donors' levels deeper than 0.1 eV were 0.3 eV from measured ones on average, and anion vacancies' 0.5 eV; any level at which the 4f shell of Pr gains or loses an electron is missing, and so is any charge that needs one."}, "notes": ["An electron that might trap itself beside it wasn't sought.", "The remaining notes are on the crystal's structure and ground state.", "The gap in r²SCAN is typically 20 to 30% too narrow, by our tests."], "caution": "Some of these results are doubtful; see the notes after them.", "values": {"stable_charges": null, "transition_levels": null}, "structure": {"origin_choice": 2, "cell": {"a": 10.321}, "sites": [["Sr", "8a", 0.125, 0.125, 0.125], ["La", "16d", 0.5, 0.5, 0.5], ["O", "32e", 0.264, 0.264, 0.264]], "relaxed_in": "r²SCAN", "starting_structure": "a calculated one from the Materials Project"}, "ground_state": {"method": "r²SCAN", "program": "our DFT code", "energy_above_hull_meV_per_atom": 72, "magnetic_order": "none"}, "notes_on_the_results": {"notes": ["Charges from +2 to −2 were calculated, in a supercell of 56 atoms whose images lie 10.3 Å apart. There, at one mean-value k-point, away from Γ, VASP relaxed 15 defect structures with PBEsol, and then, with r²SCAN, the best at each charge that the defect held. A relaxation stops, often at its first step in the second functional, once it is predicted to gain under 4 meV more in the first or 8 meV in the second, and that gain is counted. One that runs out of steps may have up to 50 meV left. The size correction (after Kumagai and Oba) uses a static permittivity of 16.8.", "VASP then ran HSE06 on two of the defect's structures and on the perfect cell, with the atoms held. Those are the states that were stable in r²SCAN or might become so, and the hybrid hasn't tested any other charge. The valence-band top is the perfect cell's highest level, moved by r²SCAN's step from its k-point to the true top, and the gap of 5.1 eV is HSE06's by our DFT code.", "Its levels in HSE06 aren't settled, since the study in r²SCAN, with self-interaction taken out, traps a hole on it, and the hybrid binds it less than that study does, and by under 0.6 eV if at all, on a structure from that study.", "Counting from the valence-band top, the study from r²SCAN's energies, in the same gap, has (+1/0) at 0.59 eV. That study's energy at a charge of +1 isn't plain r²SCAN's, whose self-interaction tends to spread a carrier. The trapped hole's energy is taken from its orbital, as calculated in the same structure without that carrier. Not all of that study's levels are settled.", "These further numbers aren't settled. By HSE06's own states, at +1 and 0, (+1/0) lies 0.29 eV above the valence-band top.", "The remaining notes are on the crystal's structure and ground state.", "Another structure of this formula, one from the Materials Project in space group Pnma, lies 30 meV per atom below the crystal."]}, "run_times": {"this_property": ["Our DFT code, r²SCAN single point (14 atoms, 4×4×4 k-mesh): 8 s on 4 vCPUs (AMD EPYC).", "Our DFT code, HSE06 single point with band energies (14 atoms, 3×3×3 k-mesh, bands at 2 k-points): 36 s on 16 vCPUs (AMD EPYC).", "Our DFT code, r²SCAN single point with band energies (14 atoms, 4×4×4 k-mesh, bands at 4 k-points): 10 s on 4 vCPUs (AMD EPYC).", "Our DFT code, r²SCAN DFPT Γ-point phonons, permittivity and Born charges with their ground state (14 atoms, 4×4×4 k-mesh, further k-points of its own for the field's response): 31 s on 16 vCPUs (AMD EPYC).", "pydefect, finite-size charge corrections, 16 runs: 2 to 6 s each on 4 vCPUs (AMD EPYC), summing to 49 s.", "Its runs, timed or not, include those on the perfect crystal, and the semilocal search for the defect's structures."]}}